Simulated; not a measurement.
{"formula": "MgRuPdSn", "space_group": "F-43m", "property": "relaxed structure and formation energy", "method": {"name": "r²SCAN", "program": "dft", "known_error": "On alloys and other crystals with few anions or none in our tests, it missed measured formation enthalpies by 0.05 eV per atom and volumes by 1.5% on average. Its competing phases and elements may have used any of our builds. Put on one zero, their energies agreed within 0.13 meV per atom in nine of ten, but about one magnetic run in fifty ended in another state."}, "notes": ["A learned potential took the relaxation's first steps, and DFT finished it. No distortion of lower symmetry was looked for, except any that an order of spins or orbitals brings, so the crystal may be unstable against one.", "The values with spin–orbit coupling rest on a further run, with no atom moved. All the others leave it out.", "The hull is built from a list of measured and predicted phases of these elements, in the same method. Most of those were relaxed by a learned potential and then loosely by DFT, which in a few left the potential's cell as it was.", "In our tests the cohesive energies of 22 transition metals missed by 0.4 eV per atom on average, and a compound carries its elements' errors in proportion.", "The states at the Fermi level are averaged over about 0.1 eV.", "Our list of phases has no other structure of this formula, so none was compared.", "r²SCAN puts grey tin, the reference for Sn, about 0.1 eV per atom too far below white tin, the metal (against the real difference in Mehl et al., arXiv:2010.07168). So a metal's formation energy can be about 0.1 eV too high for each Sn atom, as our fit to measured intermetallics also finds, with a wide scatter. That changes its energy above the hull only where elemental Sn is a competing phase."], "values": {"formation_energy_eV_per_atom": -0.397, "energy_above_hull_meV_per_atom": 38, "cohesive_energy_eV_per_atom": 4.24, "band_gap_eV": 0.0, "states_at_fermi_level_per_eV_per_atom": 0.41, "unenhanced_sommerfeld_coefficient_mJ_per_K2_per_mol_of_atoms": 0.96, "density_g_per_cm3": 9.13, "volume_Å3_per_atom": 15.93, "magnetic_order": "none", "formation_energy_with_spin_orbit_eV_per_atom": -0.394, "band_gap_with_spin_orbit_eV": 0.0, "states_at_fermi_level_with_spin_orbit_per_eV_per_atom": 0.4, "dimensions_of_bonding": 3, "is_polar": false, "nearest_neighbours_Å": {"Mg–Pd": 2.75, "Mg–Ru": 2.75, "Ru–Sn": 2.75}, "neighbours": {"Mg": "4 Ru at 2.75 Å, 4 Pd at 2.75 Å and 6 Sn at 3.17 Å", "Ru": "4 Mg at 2.75 Å, 4 Sn at 2.75 Å and 6 Pd at 3.17 Å", "Pd": "4 Mg at 2.75 Å, 4 Sn at 2.75 Å and 6 Ru at 3.17 Å", "Sn": "4 Ru at 2.75 Å, 4 Pd at 2.75 Å and 6 Mg at 3.17 Å"}, "lowest_mixture_of_other_formulas": [{"formula": "MgRu4Sn3", "space_group": "R-3m", "share_of_atoms": 0.4, "formation_energy_eV_per_atom": -0.169, "structure_is_from": "our own calculations"}, {"formula": "Mg2Pd3Sn2", "space_group": "R3m", "share_of_atoms": 0.35, "formation_energy_eV_per_atom": -0.64, "structure_is_from": "OQMD"}, {"formula": "MgPd", "space_group": "Pm-3m", "share_of_atoms": 0.2, "formation_energy_eV_per_atom": -0.717, "structure_is_from": "the Materials Project"}, {"formula": "Ru", "share_of_atoms": 0.05}], "energy_above_that_mixture_meV_per_atom": 38}, "structure": {"cell": {"a": 6.34}, "sites": [["Mg", "4a", 0, 0, 0], ["Ru", "4c", 0.25, 0.25, 0.25], ["Pd", "4d", 0.75, 0.75, 0.75], ["Sn", "4b", 0.5, 0.5, 0.5]], "relaxed_in": "r²SCAN", "before_relaxation": {"source": "a calculated one from the Alexandria database", "space_group": "F-43m", "cell": {"a": 6.393}, "sites": [["Mg", "4a", 0, 0, 0], ["Ru", "4c", 0.25, 0.25, 0.25], ["Pd", "4d", 0.75, 0.75, 0.75], ["Sn", "4b", 0.5, 0.5, 0.5]]}}, "notes_on_the_results": {"notes": ["The formation energy is relative to hcp Mg, hcp Ru, fcc Pd (ferromagnetic in r²SCAN, unlike the real metal; the moments lower that metal by about 10 meV per Pd atom) and grey Sn.", "No lower state came from starting with parallel or opposed spins."]}, "run_times": {"relaxation_and_ground_state": ["The learned potential PET-MAD, first guess at the structure, which DFT may not use (4 atoms): 11 s on 4 vCPUs (AMD EPYC).", "r²SCAN single point, 7 runs: from 6 s (4 atoms, 8×8×8 k-mesh, light settings) to 23 s (8 atoms, 256 k-points, spin-polarised, light settings) on 4 vCPUs (AMD EPYC), summing to 81 s.", "r²SCAN relaxation, 2 runs (4 atoms, 4 steps): 10 s (9×9×9 k-mesh) and 18 s (15×15×15 k-mesh) on 4 vCPUs (AMD EPYC).", "r²SCAN single point with band energies (4 atoms, 9×9×9 k-mesh, bands at 132 k-points): 14 s on 4 vCPUs (AMD EPYC).", "r²SCAN single point with density of states (4 atoms, 13×13×13 k-mesh): 16 s on 4 vCPUs (AMD EPYC).", "r²SCAN+SOC single point with density of states (4 atoms, 13×13×13 k-mesh): 13 s on 16 vCPUs (AMD EPYC).", "Together these used 13 vCPU-minutes."]}}